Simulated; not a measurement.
{"formula": "CuBSe2", "space_group": "Pna2_1", "property": "point defect", "of": {"defect": "As on Se's site", "site": ["Se", "4a", 0.1072, 0.144, 0.607]}, "method": {"name": "HSE06 supercell at one k-point, with the atoms held where r²SCAN left them after a search in PBEsol, and corrected for its size", "program": "VASP 6.6.1, with our DFT code for the band gap and the permittivities, and pydefect 0.10.1 for the correction"}, "notes": ["Charges from +1 to −1 were calculated, in a supercell of 64 atoms whose images lie 11.3 Å apart. There, at one mean-value k-point, away from Γ, VASP relaxed nine defect structures with PBEsol, and then, with r²SCAN, the best at each charge that the defect held. A relaxation stops, often at its first step in the second functional, once it is predicted to gain under 4 meV more in the first or 8 meV in the second, and that gain is counted. One that runs out of steps may have up to 50 meV left. The size correction (after Kumagai and Oba) uses a static permittivity of 9.3 to 9.8 by axis. Of two sites it is on the one that is lowest at a charge of −1, by 0.02 eV in PBEsol. Its other charges were started only there, and on another site its levels may differ.", "Only the nearest neighbours are listed, so longer bonds may be left out.", "The remaining notes are on the crystal's structure and ground state.", "r²SCAN puts Cu's and Ag's filled d levels too high, so such a compound's gap is typically 0.6 to 1.1 eV too narrow, and can close."], "caution": "Some of these results are doubtful; see the notes after them.", "values": {"host_band_gap_eV": 2.6, "stable_charges": [0, -1], "transition_levels": [{"charges": "0/-1", "above_valence_band_eV": null, "below_conduction_band_eV": null}]}, "structure": {"cell": {"a": 6.137, "b": 7.381, "c": 5.986}, "sites": [["Cu", "4a", 0.0876, 0.1257, 0], ["B", "4a", 0.0647, 0.6266, 0.0084], ["Se", "4a", 0.0577, 0.6044, 0.6558], ["Se", "4a", 0.1072, 0.144, 0.607]], "relaxed_in": "r²SCAN", "starting_structure": "a calculated one from the Alexandria database"}, "ground_state": {"method": "r²SCAN", "program": "our DFT code", "energy_above_hull_meV_per_atom": 44, "magnetic_order": "none"}, "notes_on_the_results": {"notes": ["VASP then ran HSE06 on two of the defect's structures and on the perfect cell, with the atoms held. Those are the states that were stable in r²SCAN or might become so, and the hybrid hasn't tested any other charge. The valence-band top is the perfect cell's highest level, moved by r²SCAN's step from its k-point to the true top, and the gap of 2.6 eV is HSE06's by our DFT code.", "A carrier that is widely spread in r²SCAN isn't shown to be localised in the hybrid. In so small a cell its exchange with itself and the size correction then make its level too deep, so that isn't settled. In our tests such acceptors came out 0.15 to 0.35 eV deeper than measured.", "As the Fermi level rises through the gap, the defect's charge goes from 0 to −1. (0/−1) isn't settled, and came out 0.48 eV above the valence-band top and 2.13 eV below the conduction-band bottom. No positive state was found to be stable in the gap.", "Counting from the valence-band top, the study from r²SCAN's energies, in the same gap, has (0/−1) at 0.15 eV.", "At a charge of −1, it has 2 B at 2.05 Å and 2 Cu at 2.31 to 2.34 Å, where Se had 2 B at 2.09 Å and 2 Cu at 2.36 to 2.41 Å. At a charge of 0, with one unpaired electron and 61% of the atoms' spin on one As and two Cu, it has 2 B at 2.06 Å and 2 Cu at 2.31 to 2.38 Å, where Se had 2 B at 2.09 Å and 2 Cu at 2.36 to 2.41 Å.", "HSE06 often makes so wide a gap too narrow, by a few tenths of an eV or, in the widest, by over 2 eV, so levels may lie further from one edge or both than is given, and one just inside the true gap may be missed.", "Another form of this crystal is 2 meV per atom lower, so this one may be unstable to a distortion that this supercell can't hold."], "on_the_method": {"known_error": "Only two deep acceptors' levels were checked, which were 0.06 and 0.13 eV deeper than measured."}}, "run_times": {"this_property": ["Our DFT code, r²SCAN single point (16 atoms, 36 k-points): 13 s on 4 vCPUs (AMD EPYC).", "Our DFT code, HSE06 single point with band energies (16 atoms, 32 k-points, bands at 4 k-points): 2.3 min on 16 vCPUs (AMD EPYC).", "Our DFT code, r²SCAN single point with band energies (16 atoms, 64 k-points, bands at 4 k-points): 21 s on 4 vCPUs (AMD EPYC).", "Our DFT code, r²SCAN DFPT Γ-point phonons, permittivity and Born charges with their ground state (16 atoms, 72 k-points, further k-points of its own for the field's response): 2.1 min on 16 vCPUs (AMD EPYC).", "pydefect, finite-size charge corrections, 9 runs: 2 to 3 s each on 4 vCPUs (AMD EPYC), summing to 19 s.", "Its runs, timed or not, include those on the perfect crystal, and the semilocal search for the defect's structures."]}}